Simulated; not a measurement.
{"step": "Pt(CO)* → Pt* + CO*", "covered_by": "Pt*, 20 in the cell, or 12.7 a nm²", "face": "PtSi(011)", "about": "Part of a network of reactions for the thermal atomic layer deposition of PtSi on itself. The slab was cut from the crystal at rev-vdW-DF2's lattice (a = 5.657, b = 3.626, c = 5.967 Å), and is 8.2 Å thick, with its lowest 50% of atoms held and Si outermost. In rev-vdW-DF2 it had the lowest surface energy of 37 endings of 9 low-index faces that aren't polar, each in its smallest cell, at chemical potentials midway between those of the film's equilibria with its two neighbouring solids. In rev-vdW-DF2's tests of this slab with Cl, CO and an adatom, a finer k-mesh than the energies' moved an energy of adsorption by up to 0.02 eV (1.4%), and more held layers by 0.11 eV (9.7%), where the percentages are of those energies' mean size.", "method": "Plane-wave PAW DFT in our DFT code. rev-vdW-DF2 made the structures and vibrations, from starts that learned potentials proposed, and r²SCAN+rVV10, optB88-vdW and RPBE are single points on those structures. optB88-vdW is close kin to rev-vdW-DF2, so their agreement shows little. RPBE has no dispersion, so it binds large fragments too weakly, to the slab and to each other. A star marks what is adsorbed. Energies are electronic, with no zero-point energy unless they say so. PET-MAD ran with D3 dispersion. The slab is Pt48Si48, with its lowest 48 atoms held, in a cell of 1.58 nm² by 27.5 Å, with a dipole correction. Its k-mesh is 2×2 shifted for structures and 2×2 shifted for energies, which are extrapolated from a Gaussian smearing of 0.2 eV. Each energy had a search for lower electronic states. rev-vdW-DF2's also tested for a magnet, and the other methods have spin only where it found one. In a bond or a structure the slab's atoms are marked (s) and the layer's (l), and z is from the slab's highest atom under the layer alone. Atoms count as bonded within 1.22 times the sum of their covalent radii plus 0.1 Å, and hollows of different stacking aren't told apart. Wavenumbers are with the slab held still, so by the reduced mass the stretch of a bond to one of its atoms is too low, by up to about half where that atom is much the lighter. The layer is held still too, so the stretch of a heavy atom's bond to one of its light atoms can be several times too low. The layer serves as the surface. Its atoms stay near their places in the lowest arrangement found in which all touch the slab, and none of the slab's moves by over about 1.8 Å. Each energy is taken against that layer alone. Whatever the equation names is added to the whole layer. Whether such a layer would form, or last at a process's temperature, isn't tested here. Each reactant and product is at its lowest found, in a cell of its own with the whole layer.", "the_layer_alone_in_rev-vdW-DF2": {"copies_by_their_bonds": {"Pt to 1 Pt and 2 Si": 8, "Pt to 2 Pt and 2 Si": 4, "Pt to 1 Pt and 1 Si": 4, "Pt to 3 Pt and 2 Si": 4}, "contacts_of_bonding_length_between_copies": {"Pt–Pt": 40}, "it_rebuilds_the_face": "It moves atoms of the slab by up to about 1.8 Å."}, "search": "The learned potential PET-MAD began 18 scans and 40 guesses with the bonds half made, and refined the lowest. DFT tried 2 of its lowest paths, and a lower one may exist. Moves between sites are taken to be faster than the step.", "known_errors": ["Against 15 barriers of small molecules on Ru, Rh, Ir and NiAl, derived from measurements (three are those of functionals that match molecular beams, one of them RPBE), the mean absolute error was 0.41 eV (46% of the mean size) in rev-vdW-DF2, 0.50 (55%) in r²SCAN+rVV10, 0.35 (39%) in optB88-vdW and 0.16 (18%) in RPBE. On average rev-vdW-DF2 put the 7 from the gas 0.56 eV (77%) too low, the 5 splittings on the surface 0.29 eV (31%) too low and the 3 recombinations 0.28 eV (22%) too high. In rev-vdW-DF2, 29 differences between them of over 0.2 eV (0.87 on average) were 58% off, and 86% had the right sign. So rev-vdW-DF2 missed our pass mark (0.2 eV and 25%, with differences under 50% off and 85% right in sign). RPBE met it. Trends between faces are barely tested. No measured case had a halogen, a precursor or a large ligand, or was on Mo or a silicide.", "In all 26 whole reactions that were checked against tabulated enthalpies (of metal halides, carbonyls and RuO₄), all four methods put the way from the gaseous precursor to the film too far uphill, by a mean 1.6 to 1.9 eV a molecule (47% to 57% of the mean size). Their spread doesn't show this error, and how it's shared among the steps is unknown.", "That check is of clean faces. Among spectators only two values were checked, water's binding among O on Ru and CO's barrier to burning among O on Rh (with 0.44 of a layer, against the measured 0.5), and the mean absolute error was 0.18 eV (20% of the mean size) in rev-vdW-DF2, 0.33 (37%) in r²SCAN+rVV10, 0.18 (21%) in optB88-vdW and 0.27 (30%) in RPBE. These are too few for a pass.", "A lower arrangement may exist. A fragment that is no step's reactant has seldom had such a start.", "Of 161 random states and tops on covered faces, a search twice as long from another seed found one lower by over 0.1 eV for 29 (18%), by 1.12 eV at most, and only a higher one for 25. It found one for 1 of the 2 that had none.", "In 14 random cases with no spin in the narrower cells, VASP's r²SCAN+rVV10 gave the saddles' heights over their two ends within 0.008 eV of this program's on average (1.0% of their mean size), and 0.04 eV at worst."], "outcome": "The top is a saddle that was converged on DFT's forces, with a negative curvature along its mode. DFT relaxations from its two sides gave the structures before and after it. Those could stop at 0.05 eV/Å, so either may be a shelf and no true minimum.", "top_above_the_reactants_eV": {"covered": {"r²SCAN+rVV10": 0.67, "optB88-vdW": 0.85}, "clean": {"rev-vdW-DF2": 1.52, "r²SCAN+rVV10": 1.63, "optB88-vdW": 1.51, "RPBE": 1.84}}, "top_above_the_products_eV": {"covered": {"r²SCAN+rVV10": 0.85, "RPBE": 0.66}, "clean": {"rev-vdW-DF2": 0.1, "r²SCAN+rVV10": 0.13, "optB88-vdW": 0.12, "RPBE": 0.12}}, "reaction_energy_eV": {"covered": {"rev-vdW-DF2": -0.09, "r²SCAN+rVV10": -0.18, "optB88-vdW": 0.02, "RPBE": 0.14, "range": "0.32 eV, 298% of their mean size (0.20 eV without RPBE)", "signs": "differ, but only by RPBE's"}, "clean": {"rev-vdW-DF2": 1.42, "r²SCAN+rVV10": 1.51, "optB88-vdW": 1.4, "RPBE": 1.72}}, "rise_of_the_top_from_the_clean_face_eV": {"r²SCAN+rVV10": -1.01, "optB88-vdW": -0.77, "signs": "agree"}, "rates": {"about": "By transition-state theory, at kT/h over the highest in free energy of the top and the two sides, with no tunnelling, diffusion or count of equivalent paths. Where two fragments meet, a constant is per site, and is to be multiplied by both coverages. The adsorbate's atoms vibrate harmonically on a rigid slab, with imaginary modes and those under 50 cm⁻¹ raised to that, which understates the entropy of what is loosely bound. They leave out the layer's own vibrations and the entropy of its arrangements.", "°C": [200, 300, 400], "forward": {"rev-vdW-DF2_zero_point_change_to_the_top_eV": -0.02, "rev-vdW-DF2_prefactor_over_the_top_at_300_°C_per_s": "1.6e+12", "log10_rate_constant_per_s": {"rev-vdW-DF2": [3.8, 5.3, 6.4], "r²SCAN+rVV10": [5.2, 6.5, 7.3], "optB88-vdW": [3.3, 4.8, 6.0], "RPBE": [3.8, 5.3, 6.4], "range": [1.9, 1.7, 1.3], "range_without_RPBE": [1.9, 1.7, 1.3]}}, "backward": {"rev-vdW-DF2_zero_point_change_to_the_top_eV": -0.01, "rev-vdW-DF2_prefactor_over_the_top_at_300_°C_per_s": "6.5e+12", "log10_rate_constant_per_s": {"rev-vdW-DF2": [3.4, 5.1, 6.2], "r²SCAN+rVV10": [3.8, 5.4, 6.5], "optB88-vdW": [4.0, 5.6, 6.7], "RPBE": [5.9, 7.1, 8.0], "range": [2.5, 2.0, 1.8], "range_without_RPBE": [0.6, 0.5, 0.5]}}}, "in_rev-vdW-DF2": {"apart": {"Pt(CO)*": "Pt to 4 Pt and 1 Si", "Pt*": "Pt to 4 Pt and 1 Si", "CO*": "C to 2 Pt"}, "along_the_path": {"before": {"eV_against_the_top_on_the_structures_mesh": -0.24, "parting_Pt1–C2_Å": 2.03, "bonded": "Pt to 4 Pt and 2 Si; C to 1 Pt"}, "top": {"eV_against_the_top_on_the_structures_mesh": 0.0, "parting_Pt1–C2_Å": 2.67, "bonded": "Pt to 4 Pt and 2 Si; C to 1 Pt"}, "after": {"eV_against_the_top_on_the_structures_mesh": -0.04, "parting_Pt1–C2_Å": 3.2, "bonded": "Pt to 4 Pt and 2 Si; C to 1 Pt"}}, "at_the_top": {"bonds_to_the_slab_Å": {"Pt1–Si(s)": [2.33, 2.44], "Pt1–Pt(l)": [2.69, 2.69, 2.72, 2.77], "C2–Pt(l)": [1.88]}, "own_bonds_Å": {"C2–O3": 1.16}, "bader_charge_e": -0.67, "bader_charges_e": {"Pt1": -0.58, "C2": 0.99, "O3": -1.07}, "work_function_eV": {"the_layer_alone": 5.52, "with_it": 5.58}, "wavenumbers_cm-1": "66i 44 82 120 128 257 361 441 1990", "structure_Å": "Pt1 0.00 0.00 0.83; C2 -1.69 0.84 2.71; O3 -1.28 1.34 3.67; Si(s) -0.47 1.91 -0.43; Si(s) -1.47 -1.66 -0.20; Pt(l) -2.64 0.04 1.30; Pt(l) 0.60 -2.64 0.56; Pt(l) 2.23 -0.70 -0.51; Pt(l) 1.81 2.04 0.32"}}, "notes": ["The equation's Pt* is a further atom on the whole layer, which is often bound more weakly than the layer's own, and its coverage isn't the layer's."], "doubts": ["Some of these results are doubtful; see the notes after them."], "notes_on_the_results": {"doubts": ["Pt(CO)* moves distant atoms of the slab or the layer by up to 1.07 Å, so its energy may include a change of the face itself.", "Pt* moves distant atoms of the slab or the layer by up to 1.06 Å, so its energy may include a change of the face itself.", "CO* moves distant atoms of the slab or the layer by up to 0.98 Å, so its energy may include a change of the face itself.", "In rev-vdW-DF2 2 of 5 starts of CO* didn't stay as they were. The lowest of those moved an atom of the surface by 2.1 Å, 1.29 eV below the given state, which may be short-lived.", "The top moves distant atoms of the slab or the layer by up to 1.03 Å, so its energy may include a change of the face itself.", "The layer itself may not last. In rev-vdW-DF2 a structure of it in which one of the slab's atoms left its site lay 0.66 eV lower, and was set aside."]}, "run_times": ["a search for a fragment's layers with the learned potential PET-MAD (128 atoms): 9,086 s on 16 vCPUs (AMD EPYC).", "anneals by molecular dynamics, and relaxations with a learned potential, and not DFT (116 atoms): 107 s on one shared H100.", "relaxations with a learned potential, and not DFT (116 atoms): 4 s on one shared H100.", "rev-vdW-DF2 relaxation of a slab in our DFT code, 4 runs (116 atoms): 239 to 370 s each on 16 vCPUs (AMD EPYC, Intel Xeon).", "rev-vdW-DF2 single point on a slab in our DFT code, with a search for lower electronic states, 6 runs (116 to 119 atoms): 68 to 553 s each on 16 vCPUs (AMD EPYC, Intel Xeon).", "a search for a fragment's poses with the learned potential PET-MAD (119 atoms): 1,443 s on 16 vCPUs (Intel Xeon).", "a search for a step's saddles with the learned potential PET-MAD (119 atoms): 1,898 s on 16 vCPUs (AMD EPYC).", "rev-vdW-DF2 search for a saddle and its ends in our DFT code, with the learned potential PET-MAD choosing the steps (119 atoms): 1,717 s on 16 vCPUs (Intel Xeon).", "r²SCAN+rVV10 single point on a slab in our DFT code, with a search for lower electronic states, 3 runs (116 to 119 atoms): 234 to 449 s each on 16 vCPUs (AMD EPYC, Intel Xeon).", "optB88-vdW single point on a slab in our DFT code, with a search for lower electronic states, 3 runs (116 to 119 atoms): 86 to 145 s each on 16 vCPUs (Intel Xeon).", "RPBE single point on a slab in our DFT code, with a search for lower electronic states, 3 runs (116 to 119 atoms): 41 to 64 s each on 16 vCPUs (AMD EPYC).", "rev-vdW-DF2 force constants of an adsorbate by finite differences in our DFT code (119 atoms): 680 s on 16 vCPUs (AMD EPYC)."]}